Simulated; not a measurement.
{"formula": "Sc2PtCu2", "space_group": "Immm", "property": "orbital make-up of the electronic states", "method": {"name": "r²SCAN, with Löwdin's projections of the states", "program": "our DFT code", "known_error": "In our tests on 61 crystals, our DFT code and VASP agreed within 0.05 eV on a centre and 1 point on a share nine times in ten, but another choice of orbitals often changes a share by 10 to 60% of itself, and typically moves a centre by 0.1 eV, or by 0.3 for an early metal's d and 0.7 for a metal's p."}, "notes": ["Our DFT code projects the states on free atoms' orbitals, made orthogonal by Löwdin's method, and our own script averages over energy, so counts and shares are approximate.", "A shell's centre is the mean energy of the middle 80% of its filled states, over all its element's atoms, and its marks are the means around their 10% and 90% points. Its count includes its share of the bonds, so a formally empty shell has one too.", "Energies are from the Fermi level, and states are counted down to −12 eV, or −17 for Sc 3d. A shell may have gaps between its marks, so its centre is a mean and needn't be a level. Weight in a distant band can pull a mark far out, and the centre too.", "Densities of states are of both spins, and are converged to about 5%, except beside narrow peaks and in dips. Those at the Fermi level are averaged over about 0.1 eV, so beside a steep edge they take in its tail.", "The rest of the states lies in shells that aren't named, such as most elements' outer s, or in no orbital, as between the atoms. Most metals' empty p shells aren't projected on, so their neighbours' counts and shares take in part of that weight.", "The d shell of Sc is wide enough to take in part of the neighbours' states, so its weight in the filled states and at the Fermi level can be too high.", "These states are calculated without spin–orbit coupling, which would split Pt 5d."], "values": {"filled_shells": {"Sc 3d": {"electrons_per_atom": 1.9, "centre_eV": -2.38, "lower_mark_eV": -4.9, "upper_mark_eV": -0.3}, "Pt 5d": {"electrons_per_atom": 9.1, "centre_eV": -3.62, "lower_mark_eV": -4.9, "upper_mark_eV": -2.1}, "Cu 3d": {"electrons_per_atom": 9.7, "centre_eV": -3.51, "lower_mark_eV": -4.5, "upper_mark_eV": -2.4}}, "states_at_the_fermi_level_per_eV_per_atom": 0.52, "mean_states_per_eV_per_atom_in_ranges_from_the_fermi_level": {"−1.5 to 0 eV": 0.48, "−0.3 to 0 eV": 0.55, "0 to 0.3 eV": 0.5, "0 to 1.5 eV": 0.84}, "shares_at_the_fermi_level_percent": {"Sc 3d": 56, "Cu 3d": 5, "Pt 5d": 5, "the rest": 34}, "states_at_the_fermi_level_per_eV_per_atom_of_its_element": {"Sc 3d": 0.73, "Pt 5d": 0.13, "Cu 3d": 0.065}}, "structure": {"cell": {"a": 3.925, "b": 5.778, "c": 7.266}, "sites": [["Sc", "4i", 0, 0, 0.2792], ["Pt", "2b", 0, 0.5, 0.5], ["Cu", "4g", 0, 0.2988, 0]], "relaxed_in": "r²SCAN", "starting_structure": "a calculated one from the Alexandria database"}, "ground_state": {"method": "r²SCAN", "program": "our DFT code", "energy_above_hull_meV_per_atom": 93, "magnetic_order": "none"}, "notes_on_the_results": {"notes": ["Within 1.5 eV of the Fermi level the density of states, per eV and atom and averaged over about 0.1 eV, is highest (1.27) at +1.40 eV. Within 1.5 eV of the Fermi level it is lowest (0.33) at −1.45 eV."]}, "run_times": {"this_property": ["Our DFT code, r²SCAN single point with density of states (5 atoms, 11×11×11 k-mesh, 20×20×20 k-mesh for the density of states): 33 s on 16 vCPUs (Intel Xeon)."]}}